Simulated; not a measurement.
{"formula": "In4CrCl6", "space_group": "P4/mnc", "property": "magnetic ordering temperature, exchange couplings and magnons", "method": {"name": "r²SCAN+U+rVV10 (U = 1 eV on Cr) fit to collinear orders' energies, with a classical Monte Carlo", "program": "The DFT code and UppASD 6.0.2", "known_error": "On oxides and fluorides with a U it was mostly too low, and came within a quarter of the measured ordering temperature for 7 of 9 in our first test but only 1 of 11 in a second, where it gave 0.1 to 2 times the measured one, and it was far too high for a ferromagnetic iodide."}, "notes": ["These values belong to the calculated collinear order, which may well not be the real one, and another order would have others.", "The couplings are from the energies of collinear orders, with the relaxed crystal held. 12 runs were made, in cells of up to 44 atoms. The k-meshes have 8 to 27 points.", "The model leaves out anisotropy, which can hold a collinear order against a small gain.", "The Curie–Weiss temperature is much rougher than an ordering temperature, and can have the wrong sign where couplings compete.", "A coupling's neighbours are the number of such pairs that an atom of its first site has, on average.", "With the same couplings, quantum spins S would have mean-field and Curie–Weiss temperatures (S + 1)/S times as large as these classical ones.", "With a U the couplings and magnons may still be too strong. Classical spins order too low, which can hide that in the temperature.", "The remaining notes are on the crystal's structure and ground state.", "In our tests on five chlorides and bromides, the gap in r²SCAN with a U was up to 1.5 eV too narrow.", "r²SCAN+U+rVV10 can choose the wrong magnetic order, or give one to a crystal that really has none."], "caution": "Some of these results are doubtful; see the notes after them.", "structure": {"cell": {"a": 8.236, "c": 8.715}, "sites": [["In", "8g", 0.1442, 0.6442, 0.25], ["Cr", "2a", 0, 0, 0], ["Cl", "4e", 0, 0, 0.2734], ["Cl", "8h", 0.1492, 0.2806, 0]], "relaxed_in": "r²SCAN+U+rVV10 (U = 1 eV on Cr)", "starting_structure": "a calculated one from the Alexandria database"}, "values": {"neel_temperature_K": null, "mean_field_temperature_K": null, "curie_weiss_temperature_K": -4.0, "model_keeps_the_order": false, "magnon_bandwidth_meV": null, "mean_spins_with_what_they_induce_μB": {"Cr": 4.0}, "chief_couplings": [{"pair": "Cr–Cr", "distance_Å": 7.27, "neighbours": 8, "spins": "opposed", "J_meV": -0.08}, {"pair": "Cr–Cr", "distance_Å": 8.24, "neighbours": 4, "spins": "parallel", "J_meV": -0.07}, {"pair": "Cr–Cr", "distance_Å": 8.71, "neighbours": 2, "spins": "parallel", "J_meV": -0.07}]}, "ground_state": {"method": "r²SCAN+U+rVV10", "program": "dft", "energy_above_hull_meV_per_atom": 17, "magnetic_order": "antiferromagnetic"}, "notes_on_the_results": {"notes": ["They are fitted to E = −Σ J e·e over pairs of unit vectors, so a positive J favours parallel spins. There are 3 couplings, out to 8.7 Å, which take in those of longer bonds. The fit misses the energies by 0.01 meV per spin, where those energies span 0.74 meV per spin. One of the orders lies 0.13 meV per spin below the calculated order.", "All of one atom's couplings add up to: Cr +0.18 meV. In such a sum each counts as positive where it favours this order. In the model, parallel spins lie 0.61 meV per spin above this order, with the structure held.", "Cooled in UppASD, the model ends in another collinear order, 0.13 meV per spin below this order. That gain is 59.7% of the cooled state's energy. In that state the Cr–Cr pairs at 7.27 Å that are opposed in this order have a mean cosine of 0.00, and the Cr–Cr pairs at 8.24 Å that are parallel in this order have a mean cosine of −1.00.", "In a classical Monte Carlo (UppASD) the cooled state orders at 1.1 K, against 1.7 K in mean field. Since that state isn't the collinear order that was calculated, neither of its temperatures is given as a value. The order's stiffness depends on distant couplings, which stand in for all longer ones, so the Monte Carlo's figure is rough.", "The remaining notes are on the crystal's structure and ground state.", "The spins lie 7.3 Å or more apart and hardly couple, so they would be paramagnetic at all but the lowest temperatures."]}, "run_times": {"this_property": ["r²SCAN+U+rVV10 single point, 11 runs (spin-polarised): from 9 s (44 atoms, 8 k-points) to 26 s (44 atoms, 2×2×2 k-mesh) on 16 vCPUs, summing to 3.2 min.", "r²SCAN+U+rVV10 single point (22 atoms, 3×3×3 k-mesh, spin-polarised): 11 s on 4 vCPUs (AMD EPYC).", "UppASD, classical Heisenberg Monte Carlo temperature scan with the model's ground state (2 spins and 14 couplings per cell, supercells of some thousands of spins): 30 s on 16 vCPUs (AMD EPYC).", "Together these used 60 vCPU-minutes."]}}